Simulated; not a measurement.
{"formula": "TlTaSBr4", "space_group": "C2", "property": "effective masses", "method": {"name": "r²SCAN+rVV10 without spin–orbit coupling or phonons, as the bare bands' conductivity masses, averaged over each edge's carriers at 300 K", "program": "The DFT code and BoltzTraP2 26.3.1", "known_error": "In our tests against HSE06 with spin–orbit coupling, r²SCAN's mean masses were 8% off for the electrons of 12 semiconductors and 13% off for the holes of nine, which were mostly too light."}, "notes": ["A carrier's mass is the harmonic mean over directions.", "The distance to the next band is the least at one k-point, among the states within 0.1 eV of the edge.", "Spin–orbit coupling on its heavy atoms can change the masses markedly.", "Coordinates of k are in the reciprocal axes of the conventional cell.", "The remaining notes are on the crystal's structure and ground state.", "The gap of a halide in r²SCAN+rVV10 is typically 25 to 35% too narrow, by our tests."], "caution": "The crystal's structure or ground state is in some doubt; see the notes after the results.", "structure": {"cell": {"a": 12.101, "b": 4.971, "c": 7.24, "beta": 109.22}, "sites": [["Tl", "2a", 0, 0, 0], ["Ta", "2b", 0, 0.5608, 0.5], ["S", "2b", 0, -0.0022, 0.5], ["Br", "4c", 0.1477, 0.4814, 0.3267], ["Br", "4c", 0.1596, 0.4782, 0.8247]], "relaxed_in": "r²SCAN+rVV10", "starting_structure": "a calculated one, made by putting other elements into a structure from the Materials Project or the Crystallography Open Database and relaxing it with the learned potential PET-OMat"}, "values": {"electron_mass_mₑ": 1.5, "electron_masses_by_direction_mₑ": {"along c": 0.56, "along b": 5.0, "normal to the bc plane": 15}, "electron_density_of_states_mass_mₑ": 5.0, "effective_density_of_conduction_states_at_300_K_per_cm3": 2.8e+20, "conduction_bottom_at": "zone-boundary point k = (0.5, 0.5, 0)", "distance_to_the_next_conduction_band_eV": 0.37, "hole_mass_mₑ": 2.0, "hole_masses_by_direction_mₑ": {"along b": 1.4, "at 13° from a": 2.0, "at 13° from the normal to the ab plane": 3.8}, "hole_density_of_states_mass_mₑ": 3.1, "effective_density_of_valence_states_at_300_K_per_cm3": 1.4e+20, "valence_top_at": "near k = (0, 0.51, 0.5)", "distance_to_the_next_valence_band_eV": 0.02}, "ground_state": {"method": "r²SCAN+rVV10", "program": "dft", "energy_above_hull_meV_per_atom": 24, "magnetic_order": "none"}, "notes_on_the_results": {"notes": ["The remaining notes are on the crystal's structure and ground state.", "The crystal's strongest bonds, judged by their lengths, formed layers before its relaxation, and now form a three-dimensional network."]}, "run_times": {"this_property": ["r²SCAN+rVV10 single point with band energies, 2 runs (7 atoms, 50 k-points): 7 s (bands at 1 k-point) and 21 s (bands at 85 k-points) on 4 vCPUs (Intel Xeon).", "r²SCAN+rVV10 single point with band energies, 4 runs (7 atoms, 50 k-points): from 9 s (bands at 320 k-points) to 14 s (bands at 261 k-points) on 16 vCPUs, summing to 43 s.", "BoltzTraP2, band interpolation and Boltzmann transport (7 atoms, 6 bands, 598 irreducible k-points): 8 s on 4 vCPUs (AMD EPYC).", "Together these used 14 vCPU-minutes."]}}